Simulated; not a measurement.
{"formula": "Ag2ZnSn", "space_group": "P4/mmm", "property": "relaxed structure and formation energy", "method": {"name": "r²SCAN", "program": "dft", "known_error": "On alloys and other crystals with few anions or none in our tests, it missed measured formation enthalpies by 0.05 eV per atom and volumes by 1.5% on average. Its competing phases and elements may have used any of our builds. Put on one zero, their energies agreed within 0.13 meV per atom in nine of ten, but about one magnetic run in fifty ended in another state."}, "notes": ["A learned potential took the relaxation's first steps, and DFT finished it. No distortion of lower symmetry was looked for, except any that an order of spins or orbitals brings, so the crystal may be unstable against one.", "The values with spin–orbit coupling rest on a further run, with no atom moved. All the others leave it out.", "The hull is built from a list of measured and predicted phases of these elements, in the same method. Most of those were relaxed by a learned potential and then loosely by DFT, which in a few left the potential's cell as it was.", "In our tests the cohesive energies of 22 transition metals missed by 0.4 eV per atom on average, and a compound carries its elements' errors in proportion.", "The states at the Fermi level are averaged over about 0.1 eV.", "The formation energy is relative to fcc Ag, hcp Zn and grey Sn.", "Our list of phases has no other structure of this formula, so none was compared.", "r²SCAN puts grey tin, the reference for Sn, about 0.1 eV per atom too far below white tin, the metal (against the real difference in Mehl et al., arXiv:2010.07168). So a metal's formation energy can be about 0.1 eV too high for each Sn atom, as our fit to measured intermetallics also finds, with a wide scatter. That changes its energy above the hull only where elemental Sn is a competing phase."], "values": {"formation_energy_eV_per_atom": 0.096, "energy_above_hull_meV_per_atom": 124, "cohesive_energy_eV_per_atom": 2.52, "band_gap_eV": 0.0, "states_at_fermi_level_per_eV_per_atom": 0.29, "unenhanced_sommerfeld_coefficient_mJ_per_K2_per_mol_of_atoms": 0.69, "density_g_per_cm3": 8.99, "volume_Å3_per_atom": 18.46, "magnetic_order": "none", "formation_energy_with_spin_orbit_eV_per_atom": 0.097, "band_gap_with_spin_orbit_eV": 0.0, "states_at_fermi_level_with_spin_orbit_per_eV_per_atom": 0.3, "dimensions_of_bonding": 3, "is_polar": false, "nearest_neighbours_Å": {"Ag–Ag": 2.94, "Zn–Sn": 2.94}, "neighbours": {"Ag": "4 Ag at 2.94 Å, 4 Zn at 2.98 Å and 4 Sn at 2.98 Å [cuboctahedron]", "Zn": "4 Sn at 2.94 Å and 8 Ag at 2.98 Å [cuboctahedron]", "Sn": "4 Zn at 2.94 Å and 8 Ag at 2.98 Å [cuboctahedron]"}, "lowest_mixture_of_other_formulas": [{"formula": "Ag2Zn", "space_group": "P-62m", "share_of_atoms": 0.75, "formation_energy_eV_per_atom": -0.038, "structure_is_from": "Alexandria"}, {"formula": "Sn", "share_of_atoms": 0.25}], "energy_above_that_mixture_meV_per_atom": 124}, "structure": {"cell": {"a": 4.157, "c": 4.272}, "sites": [["Ag", "2e", 0, 0.5, 0.5], ["Zn", "1a", 0, 0, 0], ["Sn", "1c", 0.5, 0.5, 0]], "relaxed_in": "r²SCAN", "before_relaxation": {"source": "a calculated one from the Alexandria database", "space_group": "P4/mmm", "cell": {"a": 4.219, "c": 4.293}, "sites": [["Ag", "2e", 0, 0.5, 0.5], ["Zn", "1a", 0, 0, 0], ["Sn", "1c", 0.5, 0.5, 0]]}}, "notes_on_the_results": {"notes": ["No lower state came from starting with parallel or opposed spins."]}, "run_times": {"relaxation_and_ground_state": ["The learned potential PET-MAD, first guess at the structure, which DFT may not use (4 atoms): 10 s on 4 vCPUs (AMD EPYC).", "r²SCAN single point, 9 runs: from 6 s (4 atoms, 128 k-points, spin-polarised) to 24 s (8 atoms, 216 k-points, spin-polarised, light settings) on 4 vCPUs (Intel Xeon), summing to 1.9 min.", "r²SCAN relaxation (4 atoms, 490 k-points, 5 steps): 12 s on 4 vCPUs (Intel Xeon).", "r²SCAN relaxation (4 atoms, 2,662 k-points, 6 steps): 15 s on 16 vCPUs (Intel Xeon).", "r²SCAN single point with band energies (4 atoms, 588 k-points, bands at 270 k-points): 13 s on 4 vCPUs (Intel Xeon).", "r²SCAN single point with density of states (4 atoms, 2,000 k-points): 23 s on 4 vCPUs (Intel Xeon).", "r²SCAN+SOC single point with density of states (4 atoms, 2,000 k-points): 17 s on 16 vCPUs (Intel Xeon).", "Together these used 20 vCPU-minutes."]}}